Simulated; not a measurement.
{"formula": "Cs2PtH4", "space_group": "P4_2/mnm", "property": "electric field gradients and quadrupole couplings", "method": {"name": "r²SCAN", "program": "dft", "known_error": "In our tests on 74 crystals, 83 quadrupole couplings of various elements lay typically 10% from the measured ones, and within 25% four times in five, though small ones can be far off."}, "notes": ["The gradients are for atoms at rest. Vzz is the tensor's principal value of largest size. A coupling is the size of eQVzz/h, for the isotope's tabulated quadrupole moment Q (Stone, IAEA, INDC(NDS)-0833, 2021). A site's number counts its element's sites in the structure's order.", "Spin–orbit coupling is left out, which can move the gradients at and beside Pt. In our tests it moved some heavy elements' by next to nothing, and Bi's in Bi₂Se₃ by over half.", "Our tests had no ²H.", "The remaining notes are on the crystal's structure and ground state.", "The gap in r²SCAN is typically 20 to 30% too narrow, by our tests.", "With spin–orbit coupling a gap in r²SCAN is usually too narrow, so it needn't be nearer the real one than the gap without."], "values": {"sites": {"Cs": {"Vzz_1e21_V_per_m2": 3.56, "asymmetry": 0.0, "Vzz_axis": "along c", "isotope": "133Cs", "quadrupole_coupling_size_MHz": 0.296, "highest_NQR_line_MHz": 0.063}, "Pt": {"Vzz_1e21_V_per_m2": null}, "H1": {"Vzz_1e21_V_per_m2": 1.23, "asymmetry": 0.03, "isotope": "2H", "quadrupole_coupling_size_MHz": 0.085, "highest_NQR_line_MHz": 0.065}, "H2": {"Vzz_1e21_V_per_m2": 1.23, "asymmetry": 0.04, "isotope": "2H", "quadrupole_coupling_size_MHz": 0.085, "highest_NQR_line_MHz": 0.065}}}, "structure": {"cell": {"a": 6.195, "c": 8.779}, "sites": [["Cs", "4d", 0, 0.5, 0.25], ["Pt", "2a", 0, 0, 0], ["H", "4e", 0, 0, 0.1878], ["H", "4f", 0.1883, 0.1883, 0]], "relaxed_in": "r²SCAN", "starting_structure": "a calculated one from the Materials Project"}, "ground_state": {"method": "r²SCAN", "program": "dft", "energy_above_hull_meV_per_atom": 0, "magnetic_order": "none"}, "notes_on_the_results": {"notes": ["In 10²¹ V/m², Vzz comes out as +74.6 (asymmetry 0.03) at Pt. That isn't given as a value, since it's what is left of large parts that cancel, on which our codes have disagreed."]}, "run_times": {"this_property": ["r²SCAN single point with electric field gradients (14 atoms, 108 k-points): 9 s on 4 vCPUs (AMD EPYC)."]}}